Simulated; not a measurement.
{"formula": "Ti6Sn5", "space_group": "Immm", "property": "orbital make-up of the electronic states", "method": {"name": "r²SCAN, with Löwdin's projections of the states", "program": "our DFT code", "known_error": "In our tests on 61 crystals, our DFT code and VASP agreed within 0.05 eV on a centre and 1 point on a share nine times in ten, but another choice of orbitals often changes a share by 10 to 60% of itself, and typically moves a centre by 0.1 eV, or by 0.3 for an early metal's d and 0.7 for a metal's p."}, "notes": ["Our DFT code projects the states on free atoms' orbitals, made orthogonal by Löwdin's method, and our own script averages over energy, so counts and shares are approximate.", "A shell's centre is the mean energy of the middle 80% of its filled states, over all its element's atoms, and its marks are the means around their 10% and 90% points. Its count includes its share of the bonds, so a formally empty shell has one too.", "Energies are from the Fermi level, and states are counted down to −17 eV. A shell may have gaps between its marks, so its centre is a mean and needn't be a level. Weight in a distant band can pull a mark far out, and the centre too.", "Densities of states are of both spins, and are converged to about 5%, except beside narrow peaks and in dips. Those at the Fermi level are averaged over about 0.1 eV, so beside a steep edge they take in its tail.", "The rest of the states lies in shells that aren't named, such as most elements' outer s, or in no orbital, as between the atoms. Most metals' empty p shells aren't projected on, so their neighbours' counts and shares take in part of that weight.", "These states are calculated without spin–orbit coupling, which would split Sn 5p.", "The remaining notes are on the crystal's structure and ground state.", "A real form can lie above another if it is made at high pressure or temperature. DFT can also misrank two forms, as r²SCAN puts rutile above anatase, and hcp Co above bcc."], "caution": "The crystal's structure or ground state is in some doubt; see the notes after the results.", "structure": {"cell": {"a": 5.707, "b": 9.091, "c": 16.575}, "sites": [["Ti", "4e", 0.2344, 0, 0], ["Ti", "4i", 0, 0, 0.3428], ["Ti", "8k", 0.25, 0.25, 0.25], ["Ti", "8l", 0, 0.2714, 0.0859], ["Sn", "4f", 0.2547, 0.5, 0], ["Sn", "4i", 0, 0, 0.1695], ["Sn", "4j", 0.5, 0, 0.2929], ["Sn", "8l", 0, 0.3074, 0.3954]], "relaxed_in": "r²SCAN", "starting_structure": "a measured one from the Crystallography Open Database"}, "values": {"filled_shells": {"Ti 3d": {"electrons_per_atom": 3.0, "centre_eV": -1.35, "lower_mark_eV": -4.1, "upper_mark_eV": -0.3}, "Sn 5s": {"electrons_per_atom": 1.4, "centre_eV": -7.65, "lower_mark_eV": -9.7, "upper_mark_eV": -3.9}, "Sn 5p": {"electrons_per_atom": 3.0, "centre_eV": -2.86, "lower_mark_eV": -6.2, "upper_mark_eV": -1.0}}, "states_at_the_fermi_level_per_eV_per_atom": 0.67, "mean_states_per_eV_per_atom_in_ranges_from_the_fermi_level": {"−1.5 to 0 eV": 0.9, "−0.3 to 0 eV": 0.81, "0 to 0.3 eV": 0.74, "0 to 1.5 eV": 0.86}, "shares_at_the_fermi_level_percent": {"Ti 3d": 82, "Sn 5p": 12, "Sn 5s": 1, "the rest": 5}, "states_at_the_fermi_level_per_eV_per_atom_of_its_element": {"Ti 3d": 1.01, "Sn 5s": 0.014, "Sn 5p": 0.18}}, "ground_state": {"method": "r²SCAN", "program": "our DFT code", "energy_above_hull_meV_per_atom": 26, "magnetic_order": "antiferromagnetic", "kind_of_order_is_decided_in_this_method": false}, "notes_on_the_results": {"notes": ["Within 1.5 eV of the Fermi level the density of states, per eV and atom and averaged over about 0.1 eV, is highest (1.45) at the upper end of that range. Within 1.5 eV of the Fermi level it is lowest (0.59) at +0.55 eV.", "The remaining notes are on the crystal's structure and ground state.", "The crystal lies 26 meV per atom above another structure of this formula, a measured one (COD 1528037) in space group P6_3/mmc.", "The magnetic order is undecided, since the lowest states are too close to rank with confidence. DFT often gives a metal weak moments that the real one lacks, so this one's may not be real."]}, "run_times": {"this_property": ["Our DFT code, r²SCAN single point with density of states (44 atoms, 72 k-points, 384-point k-mesh for the density of states, spin-polarised): 40 min on 16 vCPUs (Intel Xeon)."]}}